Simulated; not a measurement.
{"formula": "BaSrMg2F8", "space_group": "I-4", "property": "spin–orbit splittings at the band edges", "method": {"name": "r²SCAN with spin–orbit coupling", "program": "dft", "known_error": "In our tests on 11 semiconductors with no atom heavier than tellurium, r²SCAN's split-off energies were typically 5% under the measured ones (in Carrier and Wei, arXiv:cond-mat/0403409), while its gaps are usually too narrow, and its spin splittings have had only one test against measurement (Sakano et al., arXiv:1205.3005)."}, "notes": ["The bands, and so the gap, were made self-consistent with spin–orbit coupling, with no atom moved.", "Coordinates of k are in the reciprocal axes of the conventional cell.", "The remaining notes are on the crystal's structure and ground state.", "The gap of a halide in r²SCAN is typically 25 to 35% too narrow, by our tests."], "structure": {"cell": {"a": 5.538, "c": 11.938}, "sites": [["Ba", "2a", 0, 0, 0], ["Sr", "2c", 0, 0.5, 0.25], ["Mg", "2b", 0, 0, 0.5], ["Mg", "2d", 0, 0.5, 0.75], ["F", "8g", 0.1442, 0.2478, 0.4137], ["F", "8g", 0.1668, 0.744, 0.8289]], "relaxed_in": "r²SCAN", "starting_structure": "a calculated one from the Alexandria database"}, "values": {"r²SCAN_gap_without_the_coupling_eV": 7.54, "r²SCAN_gap_with_the_coupling_eV": 7.5, "valence_top_at": "near k = (0.13, 0.37, 1)", "conduction_bottom_at": "Γ", "valence_spin_splitting_meV": 51, "conduction_spin_splitting_meV": 0, "conduction_spin_splitting_coefficient_α_eV_Å": "under 0.05"}, "ground_state": {"method": "r²SCAN", "program": "dft", "energy_above_hull_meV_per_atom": 88, "magnetic_order": "none"}, "notes_on_the_results": {"notes": ["Without the coupling, neither edge is a threefold level that lies clear of the other bands, so no split-off energy is given.", "Spins at the valence edge: the band's two branches lie 51 meV apart. The edge is a valley away from the k-points at which time reversal makes them meet, so it has no linear coefficient.", "Spins at the conduction edge: the band's two branches lie within 1 meV of each other. Near Γ they have no splitting that is linear in k, or one with a coefficient under 0.05 eV Å."]}, "run_times": {"this_property": ["r²SCAN+SOC single point with band energies (12 atoms, 4×4×4 k-mesh, with a search for the band edges over many further k-points): 23 s on 16 vCPUs (AMD EPYC)."]}}